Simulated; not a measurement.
{"formula": "Ce2SiBr2", "space_group": "R-3m", "property": "a calculation that gave no result", "of": {"calculation": "magnetocrystalline anisotropy", "settings": {"functional": "r2SCAN", "self-consistent": false}}, "method": {"name": "magnetocrystalline anisotropy, for the crystal as relaxed in r²SCAN+rVV10", "program": "dft"}, "notes": ["The remaining notes are on the crystal's structure and ground state.", "r²SCAN leaves the 4f electron of trivalent Ce at the Fermi level, which can make an insulator a metal. A partly filled 4f shell has several states in r²SCAN, and a calculation can end in one that is up to 0.1 eV per atom above the lowest.", "Beside the open 4f shell of trivalent Ce, Eu or Yb, the gap in r²SCAN+rVV10 usually opens at the 4f levels, and was 4 to 8 times too narrow in our tests on five oxides.", "r²SCAN+rVV10 can choose the wrong magnetic order, or give one to a crystal that really has none."], "caution": "The crystal's structure or ground state is in some doubt; see the notes after the results.", "structure": {"cell": {"a": 4.322, "c": 29.783}, "sites": [["Ce", "6c", 0, 0, 0.3899], ["Si", "3a", 0, 0, 0], ["Br", "6c", 0, 0, 0.2174]], "relaxed_in": "r²SCAN+rVV10", "starting_structure": "a calculated one from the Open Quantum Materials Database"}, "ground_state": {"method": "r²SCAN+rVV10", "program": "dft", "energy_above_hull_meV_per_atom": 11, "magnetic_order": "antiferromagnetic", "kind_of_order_is_decided_in_this_method": false}, "notes_on_the_results": {"notes": ["The anisotropy is not settled, since r²SCAN loses the gap that the crystal has in its ground state; and since the spins' response to spin–orbit coupling could not be solved in second variation. The finest k-mesh has 169 points, with a smearing of 0.1 eV.", "The remaining notes are on the crystal's structure and ground state.", "The magnetic order is undecided, since the states that were compared may fill their orbitals differently."]}, "run_times": {"this_calculation": ["r²SCAN single point with force-theorem magnetic anisotropy, stopped by an error (10 atoms, 49 k-points, spin-polarised): 10 s on 16 vCPUs (AMD EPYC).", "r²SCAN single point, 2 runs (10 atoms, spin-polarised): 35 s (49 k-points) and 89 s (169 k-points) on 4 vCPUs (Intel Xeon).", "pymatgen, Ewald sums of magnetic dipoles: 1 s on 4 vCPUs (AMD EPYC).", "Together these used 11 vCPU-minutes."]}}